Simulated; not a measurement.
{"formula": "KOsF8", "space_group": "P4/nmm", "property": "band gap", "method": {"name": "HSE06, without phonons or spin–orbit coupling", "program": "dft", "known_error": "In our one test on a magnet of a 4d or 5d metal HSE06's gap was about 2 eV wider than the measured one, and in 44 magnetic insulators of 3d metals it missed by 0.7 eV on average."}, "notes": ["Whether the gap is direct is judged in the zone of the magnetic cell, which is twice as large as the crystal's primitive cell and folds its bands.", "Excitations within a partly filled d shell can absorb light far below this gap.", "Spin–orbit coupling, which is left out, may change this gap.", "An atomic sphere holds only a third to three quarters of a 4d or 5d ion's spin.", "The remaining notes are on the crystal's structure and ground state.", "The magnetic orders were compared without spin–orbit coupling, which is strong on Os, and can change which is lowest.", "r²SCAN can choose the wrong magnetic order, or give one to a crystal that really has none."], "structure": {"origin_choice": 2, "cell": {"a": 7.34, "c": 4.931}, "sites": [["K", "2a", 0.75, 0.25, 0], ["Os", "2c", 0.25, 0.25, 0.3884], ["F", "8i", 0.25, 0.0303, 0.5896], ["F", "8j", 0.0955, 0.0955, 0.1787]], "relaxed_in": "r²SCAN", "starting_structure": "a guess, made by putting other elements into another crystal's structure, and relaxing or resizing it with learned potentials"}, "values": {"band_gap_eV": 2.87, "gap_type": "indirect, but nearly direct", "least_direct_gap_eV": 2.88, "band_gap_with_spin_orbit_eV": null, "sizes_of_the_largest_moments_within_atomic_spheres_μB": {"Os": 0.51}}, "ground_state": {"method": "r²SCAN", "program": "dft", "energy_above_hull_meV_per_atom": 0, "band_gap_eV": 1.4, "band_gap_with_spin_orbit_eV": 1.35, "magnetic_order": "antiferromagnetic"}, "notes_on_the_results": {"notes": ["HSE06 with spin–orbit coupling isn't set up here for magnets. The change that the coupling makes in r²SCAN would leave a gap of 2.82 eV, but what it does to this partly filled shell there needn't hold in HSE06."]}, "run_times": {"this_property": ["HSE06 single point with band energies (40 atoms, 3×3×3 k-mesh, bands at 6 k-points, spin-polarised): 2.9 min on 32 vCPUs (Intel Xeon)."]}}